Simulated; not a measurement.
{"formula": "Ca2Rh3PtSn4", "space_group": "P-4m2", "property": "electric field gradients and quadrupole couplings", "method": {"name": "r²SCAN", "program": "dft", "known_error": "These runs use's own PAW data, which differ from the ground state's."}, "notes": ["The gradients are for atoms at rest. Vzz is the tensor's principal value of largest size. A coupling is the size of eQVzz/h, for the isotope's tabulated quadrupole moment Q (Stone, IAEA, INDC(NDS)-0833, 2021). A site's number counts its element's sites in the structure's order.", "Spin–orbit coupling is left out, which can move the gradients at and beside Pt and Sn. In our tests it moved some heavy elements' by next to nothing, and Bi's in Bi₂Se₃ by over half.", "We haven't compared a gradient at Pt with measurement, so the known error doesn't cover it."], "caution": "Some of these results are doubtful; see the notes after them.", "structure": {"cell": {"a": 4.382, "c": 11.136}, "sites": [["Ca", "2g", 0, 0.5, 0.2497], ["Rh", "1a", 0, 0, 0], ["Rh", "2g", 0, 0.5, 0.6339], ["Pt", "1b", 0.5, 0.5, 0], ["Sn", "1c", 0.5, 0.5, 0.5], ["Sn", "1d", 0, 0, 0.5], ["Sn", "2g", 0, 0.5, 0.8663]], "relaxed_in": "r²SCAN", "starting_structure": "a calculated one from the Alexandria database"}, "values": {"sites": {"Ca": {"Vzz_1e21_V_per_m2": 1.15, "asymmetry": 0.09, "isotope": "43Ca", "quadrupole_coupling_size_MHz": 1.13, "highest_NQR_line_MHz": 0.242}, "Rh1": {"Vzz_1e21_V_per_m2": -0.91, "asymmetry": 0.0}, "Rh2": {"Vzz_1e21_V_per_m2": -3.11, "asymmetry": 0.1}, "Pt": {"Vzz_1e21_V_per_m2": 7.69, "asymmetry": 0.0, "Vzz_axis": "along c"}, "Sn1": {"Vzz_1e21_V_per_m2": -10.9, "asymmetry": 0.0}, "Sn2": {"Vzz_1e21_V_per_m2": -11.0, "asymmetry": 0.0}, "Sn3": {"Vzz_1e21_V_per_m2": -10.0, "asymmetry": 0.29}}}, "ground_state": {"method": "r²SCAN", "program": "dft", "energy_above_hull_meV_per_atom": 56, "magnetic_order": "none"}, "notes_on_the_results": {"notes": ["By Löwdin's projections in the DFT code, Pt's d orbitals hold 9.07 electrons, and dxy + dx²−y² − (dxz + dyz)/2 − dz² is −0.07, with z along the axis of Vzz. These counts move charge from anions to cations, so they compare only between sites with like neighbours, and to about 0.03 electron. A positive imbalance makes Vzz more positive, but uneven p orbitals, which aren't counted, often outweigh it.", "The gradient at Pt is what is left of large parts that cancel.", "At Ca, Rh1, Rh2, Sn1, Sn2 and Sn3, a coarser mesh of k-points may change the gradient by up to a quarter, or by 0.04 × 10²¹ V/m² where it is small."]}, "run_times": {"this_property": ["r²SCAN single point with electric field gradients (10 atoms, 1,960 k-points): 2.3 min on 4 vCPUs (Intel Xeon).", "r²SCAN single point with electric field gradients on a coarser k-mesh as a check (10 atoms, 864 k-points): 2.1 min on 4 vCPUs (Intel Xeon).", "r²SCAN single point (10 atoms, 384 k-points): 40 s on 4 vCPUs (AMD EPYC).", "Together these used 20 vCPU-minutes."]}}